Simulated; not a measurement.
{"formula": "ZrWMo", "space_group": "Imma", "property": "plasma frequency and Fermi velocity", "method": {"name": "r²SCAN", "program": "The DFT code and BoltzTraP2 26.3.1", "known_error": "In our tests on 28 metals, its plasma frequencies missed the measured ones by 13% in the median and were mostly too high, most of all in the magnets Fe and FeSn, at 1.7 and 2.6 times the measured."}, "notes": ["BoltzTraP2 interpolated the bands from 729 irreducible k-points. The sums over the Fermi surface are at 300 K, without spin–orbit coupling. The plasma frequency is Drude's, unscreened. All electrons are taken to have one mean free path λ, which isn't calculated. Correlations that make electrons heavier are left out."], "values": {"plasma_frequency_eV": 4.88, "rms_fermi_velocity_1e5_m_per_s": 6.05, "resistivity_times_mean_free_path_1e-16_ohm_m2": 13.4, "lowest_plasma_frequency_eV": 4.8, "highest_plasma_frequency_eV": 4.96, "resistivity_times_mean_free_path_along_best_axis_1e-16_ohm_m2": 12.9, "resistivity_times_mean_free_path_along_worst_axis_1e-16_ohm_m2": 13.9}, "structure": {"cell": {"a": 5.362, "b": 5.405, "c": 7.611}, "sites": [["Zr", "4e", 0, 0.25, 0.625], ["W", "4a", 0, 0, 0], ["Mo", "4c", 0.25, 0.25, 0.25]], "relaxed_in": "r²SCAN", "starting_structure": "a calculated one from the Materials Project"}, "ground_state": {"method": "r²SCAN", "program": "dft", "energy_above_hull_meV_per_atom": 4, "magnetic_order": "none"}, "notes_on_the_results": {"notes": ["The plasma frequency is 4.96 eV along a, 4.87 along c and 4.80 along b, with a root mean square of 4.88. On their own k-mesh, these sums have 0.46 states per eV and atom at the Fermi level.", "The resistivity times λ is 12.9 × 10⁻¹⁶ Ω m² along a, 13.5 along c and 13.9 along b, with a harmonic mean of 13.4."]}, "run_times": {"this_property": ["r²SCAN single point with band energies, 2 runs (6 atoms, 384 k-points): 15 s (bands at 125 k-points) and 20 s (bands at 280 k-points) on 4 vCPUs (AMD EPYC).", "r²SCAN single point with band energies, 3 runs (6 atoms, 384 k-points): from 9 s (bands at 320 k-points) to 18 s (bands at 729 k-points) on 16 vCPUs (AMD EPYC), summing to 37 s.", "BoltzTraP2, band interpolation and Boltzmann transport, 3 runs (6 atoms, 6 bands): from 10 s (125 irreducible k-points) to 10 s (729 irreducible k-points) on 4 vCPUs (Intel Xeon), summing to 30 s.", "Together these used 14 vCPU-minutes."]}}